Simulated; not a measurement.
{"formula": "Zn2VO(PO4)2", "space_group": "I4cm", "property": "electronic permittivity and Born charges", "method": {"name": "HSE06 perturbation theory, with the ions held, on the structure from r²SCAN+U (U = 1 eV on V), in its magnetic order", "program": "dft", "known_error": "In our tests of HSE06 on 15 magnetic insulators, beside four in which it gave no value or didn't finish, the electronic permittivity was typically 6% from the measured one, and no crystal's mean error was much over 10%, except in two compounds of Eu, whose values were 20 and 51% too high."}, "notes": ["The indices and the reflectance, at normal incidence, hold well below the gap and above the vibrations, and the polarisability is by Clausius and Mossotti's relation. A single permittivity is a mean over directions, and the single index and the reflectance follow from the mean electronic permittivity. The principal indices are listed lowest first, and the birefringence is their spread.", "Tensors have x along a and y in the plane of a and b, and a Born tensor is that of the atom at its site's listed position, with a row for each direction of the field. An element's sites are numbered in the structure's order.", "The structure's stability wasn't tested in HSE06.", "The remaining notes are on the crystal's structure and ground state.", "r²SCAN+U can choose the wrong magnetic order, or give one to a crystal that really has none.", "A U can give moments to a compound with one d electron that really has none, as it does the metal SrVO₃, and VO₂, whose ions really pair."], "values": {"electronic_permittivity": 2.74, "refractive_index": 1.66, "principal_refractive_indices": [1.633, 1.667, 1.667], "birefringence": 0.034, "reflectance_below_the_gap": 0.061, "electronic_polarisability_Å3_per_formula_unit": 15.8, "electronic_permittivity_tensor": [[2.78, 0, 0], [0, 2.78, 0], [0, 0, 2.67]], "born_charges_e": [{"site": "Zn", "mean": 2.31, "tensor": [[2.32, 0.14, 0.04], [0.14, 2.32, 0.04], [-0.08, -0.08, 2.3]]}, {"site": "V", "mean": 3.42, "tensor": [[3.62, -0.23, 0], [0.23, 3.62, 0], [0, 0, 3.04]]}, {"site": "P", "mean": 3.61, "tensor": [[3.74, -0.06, 0.16], [-0.06, 3.74, 0.16], [-0.08, -0.08, 3.34]]}, {"site": "O1", "mean": -1.14, "tensor": [[-0.65, 0, 0], [0, -0.65, 0], [0, 0, -2.12]]}, {"site": "O2", "mean": -1.75, "tensor": [[-1.9, -0.29, -0.55], [-0.29, -1.9, -0.55], [-0.43, -0.43, -1.46]]}, {"site": "O3", "mean": -1.6, "tensor": [[-1.11, -0.06, 0.28], [-0.06, -1.11, 0.28], [0.38, 0.38, -2.57]]}, {"site": "O4", "mean": -1.86, "tensor": [[-2.64, -0.64, -0.04], [-0.67, -1.9, 0.31], [-0.08, 0.3, -1.03]]}]}, "structure": {"cell": {"a": 8.91, "c": 9.07}, "sites": [["Zn", "8c", 0.1182, 0.6182, 0], ["V", "4a", 0, 0, 0.164], ["P", "8c", 0.1937, 0.6937, 0.6448], ["O", "4a", 0, 0, 0.3382], ["O", "8c", 0.105, 0.605, 0.5275], ["O", "8c", 0.1493, 0.6493, 0.797], ["O", "16d", 0.1354, 0.173, 0.6121]], "relaxed_in": "r²SCAN+U (U = 1 eV on V)", "starting_structure": "a measured one from the Crystallography Open Database"}, "ground_state": {"method": "r²SCAN+U", "program": "dft", "energy_above_hull_meV_per_atom": 5, "magnetic_order": "antiferromagnetic"}, "run_times": {"this_property": ["HSE06 single point (28 atoms, 2×2×2 k-mesh, spin-polarised): 2.0 min on 16 vCPUs (AMD EPYC).", "HSE06 DFPT permittivity and Born charges with their ground state (28 atoms, 2×2×2 k-mesh, spin-polarised): 7.9 min on 32 vCPUs (AMD EPYC).", "Together these used 4.8 vCPU-hours."]}}